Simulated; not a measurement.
{"formula": "Ba4CrTa3O12", "space_group": "Im-3m", "property": "band gap", "method": {"name": "HSE06, without phonons or spin–orbit coupling", "program": "dft", "known_error": "In our tests HSE06 and r²SCAN disagreed on which magnets are half-metals, as on Co₂MnSi and Co₂FeSi, and we have no test of one spin's gap against measurement."}, "notes": ["HSE06 exaggerates a metal's splitting of the spins, and can make a half-metal of one that really has no such gap, or no moments.", "The calculation keeps the crystal's symmetry, so it could miss a gap that needs orbitals or charges to order, or atoms to pair.", "Spin–orbit coupling, which is left out, can open a gap in a partly filled 4d or 5d shell.", "An atomic sphere holds only a third to three quarters of a 4d or 5d ion's spin.", "The remaining notes are on the crystal's structure and ground state.", "r²SCAN+U can choose the wrong magnetic order, or give one to a crystal that really has none."], "caution": "Some of these results are doubtful; see the notes after them.", "values": {"band_gap_eV": 0.0, "gap_of_one_spin_eV": 4.49, "sizes_of_the_largest_moments_within_atomic_spheres_μB": {"Cr": 2.38, "Ta": 0.24}}, "structure": {"cell": {"a": 8.132}, "sites": [["Ba", "8c", 0.25, 0.25, 0.25], ["Cr", "2a", 0, 0, 0], ["Ta", "6b", 0, 0.5, 0.5], ["O", "12d", 0.25, 0, 0.5], ["O", "12e", 0.2524, 0, 0]], "relaxed_in": "r²SCAN+U (U = 1 eV on Cr)", "starting_structure": "a calculated one from the Alexandria database"}, "ground_state": {"method": "r²SCAN+U", "program": "dft", "energy_above_hull_meV_per_atom": 65, "band_gap_eV": 0.0, "band_gap_with_spin_orbit_eV": 0.0, "magnetic_order": "ferromagnetic"}, "notes_on_the_results": {"notes": ["Those differ slightly, which adds to the error of any difference between the runs, and can by itself fail a check.", "It is a half-metal in HSE06: the majority spin has a gap of 4.49 eV, with the Fermi level about 4.3 eV above the gap's lower edge.", "In r²SCAN+U it is a half-metal too.", "The remaining notes are on the crystal's structure and ground state.", "The lowest calculated mixture of competing phases rests on the fitted energy of Cr, with which that metal's compounds are usually off by 0.1 eV for each of its atoms, and seldom by over 0.3. Alloys and other metal-rich compounds of Cr are left out in r²SCAN+U, and one of them might lower the mixture.", "The ground state's Fermi level lies about 1.0 eV above a gap of about 2.1 eV, with 2 electrons between them for every 20 atoms.", "The crystal comes out as a metal with its U, which suits insulators: a U favours moments, and an order of charges or orbitals that would open a gap can be missed."]}, "run_times": {"this_property": ["HSE06 single point with band energies (20 atoms, 4×4×4 k-mesh, bands at 3 k-points, spin-polarised): 1.7 min on 16 vCPUs (Intel Xeon).", "HSE06 single point with band energies (20 atoms, 4×4×4 k-mesh, bands at 3 k-points, spin-polarised): 1.8 min on 32 vCPUs (Intel Xeon).", "PBEsol+U single point, 5 runs (20 atoms, 2×2×2 k-mesh, spin-polarised): 17 to 32 s each on 4 vCPUs (Intel Xeon), summing to 2.0 min.", "PBEsol+U search for the lowest filling of the orbitals (20 atoms, 2×2×2 k-mesh, spin-polarised, light settings): 6.8 min on 4 vCPUs (Intel Xeon).", "PBEsol+U single point (20 atoms, 2×2×2 k-mesh, spin-polarised): 13 s on 4 vCPUs (Intel Xeon).", "Together these used 2.0 vCPU-hours."]}}